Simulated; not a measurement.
{"step": "CHCHO* + O* → CCHO* + OH*", "face": "Mo(321)", "about": "Part of a network of reactions for the thermal atomic layer deposition of Mo on itself. The slab was cut from the crystal at rev-vdW-DF2's lattice (a = 3.149 Å), and is 8.2 Å thick, with its lowest 45% of atoms held. It has narrow (110) terraces, between close-packed steps. In rev-vdW-DF2's tests of this slab with Cl, CO and an adatom, a finer k-mesh than the energies' moved an energy of adsorption by up to 0.02 eV (0.9%), a wider cell (where the site was the same) by 0.010 eV (0.5%), and more held layers by 0.007 eV (0.4%), where the percentages are of those energies' mean size.", "method": "Plane-wave PAW DFT in our DFT code. rev-vdW-DF2 made the structures and vibrations, from starts that learned potentials proposed, and r²SCAN+rVV10, optB88-vdW and RPBE are single points on those structures. optB88-vdW is close kin to rev-vdW-DF2, so their agreement shows little, and RPBE has no dispersion, so it binds large fragments too weakly. A star marks what is adsorbed. Each fragment is alone in its cell on a clean face, where a film that grows is crowded and rough. Energies are electronic, with no zero-point energy unless they say so. The slab is Mo66, with its lowest 30 atoms held, in a cell of 1.11 nm² by 25 Å, with a dipole correction. Its k-mesh is 2×2 shifted for structures and 3×3 for energies, which are extrapolated from a Gaussian smearing of 0.2 eV. Each energy had a search for lower electronic states. rev-vdW-DF2's also tested for a magnet, and the other methods have spin only where it found one. Wavenumbers are with the slab held still, so by the reduced mass the stretch of a bond to one of its atoms is too low, by up to about half where that atom is much the lighter. Reactants and products are each at their lowest found, and apart, from runs that aren't among those timed here. Atoms count as bonded within 1.22 times the sum of their covalent radii plus 0.1 Å, and hollows of different stacking aren't told apart.", "search": "The learned potential PET-MAD began 18 scans and 40 guesses with the bonds half made, and refined the lowest, which it also tried at 24 other places. Another learned potential climbed from 32 copies of the lowest tops. DFT tried 2 of the lowest paths, and a lower one may exist. Moves between sites and conformers are taken to be faster than the step. One calculator jumped between all these structures, which is the likely cause of any warning on its trajectory's energy.", "known_errors": ["Against 15 barriers of small molecules on Ru, Rh, Ir and NiAl, derived from measurements (three are those of functionals that match molecular beams, one of them RPBE), the mean absolute error was 0.41 eV (46% of the mean size) in rev-vdW-DF2, 0.50 (55%) in r²SCAN+rVV10, 0.35 (39%) in optB88-vdW and 0.16 (18%) in RPBE. On average rev-vdW-DF2 put the 7 from the gas 0.56 eV (77%) too low, the 5 splittings on the surface 0.29 eV (31%) too low and the 3 recombinations 0.28 eV (22%) too high. In rev-vdW-DF2, 29 differences between them of over 0.2 eV (0.87 on average) were 58% off, and 86% had the right sign. So rev-vdW-DF2 missed our pass mark (0.2 eV and 25%, with differences under 50% off and 85% right in sign). RPBE met it. Trends between faces are barely tested. No measured case had a halogen, a precursor or a large ligand, or was on Mo or a silicide.", "A random 162 steps were searched again on PET-MAD alone, about three times as hard and from another seed. In rev-vdW-DF2 its top was over 0.1 eV lower (about 14% of a typical barrier) in 24, and that much higher in 11. Only 10 of the lower ones were converged saddles that lead to the products, and those were at most 0.5 eV lower.", "As a test of the program alone, VASP made r²SCAN+rVV10 single points on the same structures for 1099 steps of smaller fragments without spin. Its barriers differed from our DFT code's by a mean 0.004 eV (0.6% of their mean size), and by at most 0.03."], "outcome": "The top is a saddle that was converged on DFT's forces, with a negative curvature along its mode. DFT relaxations from its two sides gave the structures before and after it. Those could stop at 0.05 eV/Å, so either may be a shelf and no true minimum.", "top_above_the_reactants_eV": {"rev-vdW-DF2": 1.11, "r²SCAN+rVV10": 1.16, "optB88-vdW": 1.23, "RPBE": 1.29, "range": "0.18 eV, 15% of their mean size (0.12 eV without RPBE)"}, "reaction_energy_eV": {"rev-vdW-DF2": 0.1, "r²SCAN+rVV10": 0.06, "optB88-vdW": 0.18, "RPBE": 0.12, "range": "0.12 eV, 104% of their mean size (0.12 eV without RPBE)", "signs": "agree"}, "rates": {"about": "By transition-state theory, at kT/h over the highest in free energy of the top and the two sides, with no tunnelling, diffusion or count of equivalent paths. Where two fragments meet, a constant is per site, and is to be multiplied by both coverages. The adsorbate's atoms vibrate harmonically on a rigid slab, with imaginary modes and those under 50 cm⁻¹ raised to that, which understates the entropy of what is loosely bound.", "°C": [200, 300, 400], "forward": {"rev-vdW-DF2_zero_point_change_to_the_top_eV": -0.15, "rev-vdW-DF2_prefactor_over_the_top_at_300_°C_per_s": "3.9e+12", "log10_rate_constant_per_s": {"rev-vdW-DF2": [2.3, 4.1, 5.4], "r²SCAN+rVV10": [1.7, 3.7, 5.0], "optB88-vdW": [1.0, 3.0, 4.5], "RPBE": [0.4, 2.6, 4.1], "range": [1.9, 1.5, 1.3], "range_without_RPBE": [1.3, 1.1, 0.9]}}, "backward": {"rev-vdW-DF2_zero_point_change_to_the_top_eV": -0.14, "rev-vdW-DF2_prefactor_over_the_top_at_300_°C_per_s": "2.9e+12", "log10_rate_constant_per_s": {"rev-vdW-DF2": [3.2, 4.8, 6.0], "r²SCAN+rVV10": [2.2, 4.0, 5.3], "optB88-vdW": [2.7, 4.4, 5.6], "RPBE": [1.5, 3.4, 4.8], "range": [1.7, 1.4, 1.2], "range_without_RPBE": [1.0, 0.8, 0.7]}}}, "in_rev-vdW-DF2": {"apart": {"CHCHO*": "C to 2 Mo (×2); O to 2 Mo", "O*": "O to 3 Mo", "CCHO*": "C to 4 Mo; C to 3 Mo; O to 2 Mo", "OH*": "O to 2 Mo"}, "along_the_path": {"before": {"eV_against_the_top_on_the_structures_mesh": -0.74, "parting_C1–H2_Å": 1.14, "forming_H2–O6_Å": 2.03, "bonded": "C to 3 Mo; H to 1 Mo; C to 2 Mo; O to 2 Mo; O to 3 Mo"}, "top": {"eV_against_the_top_on_the_structures_mesh": 0.0, "parting_C1–H2_Å": 1.53, "forming_H2–O6_Å": 1.25, "bonded": "C to 3 Mo; H to 1 Mo; C to 2 Mo; O to 2 Mo; O to 3 Mo"}, "after": {"eV_against_the_top_on_the_structures_mesh": -0.88, "parting_C1–H2_Å": 4.0, "forming_H2–O6_Å": 0.97, "bonded": "C to 3 Mo; C to 2 Mo; O to 2 Mo (×2)"}}, "at_the_top": {"bonds_to_the_slab_Å": {"C1–Mo(s)": [2.1, 2.22, 2.27], "H2–Mo(s)": [2.01], "C3–Mo(s)": [2.38, 2.48], "O5–Mo(s)": [2.12, 2.18], "O6–Mo(s)": [2.1, 2.12, 2.25]}, "own_bonds_Å": {"C1–C3": 1.43, "C3–H4": 1.1, "C3–O5": 1.4, "H2–O6": 1.25}, "bader_charge_e": -2.3, "bader_charges_e": {"C1": -0.84, "H2": 0.4, "C3": 0.28, "H4": 0.05, "O5": -1.07, "O6": -1.12}, "work_function_eV": {"clean": 4.45, "with_it": 4.57}, "d_band_centre_of_the_bonded_atoms_when_clean_eV": -0.18, "largest_move_of_a_slab_atom_Å": 0.16, "wavenumbers_cm-1": "1465i 237 261 279 310 346 372 432 453 477 621 742 861 954 1169 1293 1401 2938", "structure_Å": "C1 0.00 0.00 0.48; H2 0.46 1.32 1.10; C3 -1.20 -0.50 1.09; H4 -1.79 0.23 1.68; O5 -1.50 -1.81 1.48; O6 0.98 2.46 1.12; Mo(s) -1.16 -0.59 -1.38; Mo(s) 1.76 -0.20 -0.65; Mo(s) -0.22 1.87 -0.70; Mo(s) -3.15 -1.43 0.10; Mo(s) -1.12 -3.30 0.02; Mo(s) 0.74 4.27 0.03; Mo(s) 2.75 2.16 0.01"}}, "run_times": ["a search for a fragment's poses with the learned potential PET-MAD (71 atoms): 291 s on 16 vCPUs (AMD EPYC).", "a search for a step's saddles with the learned potential PET-MAD (72 atoms): 1,576 s on 16 vCPUs (Intel Xeon).", "rev-vdW-DF2 search for a saddle and its ends in our DFT code, with the learned potential PET-MAD choosing the steps (72 atoms): 1,692 s on 16 vCPUs (Intel Xeon).", "rev-vdW-DF2 relaxation of a slab in our DFT code (66 atoms): 29 s on 16 vCPUs (AMD EPYC).", "rev-vdW-DF2 single point on a slab in our DFT code, with a search for lower electronic states, 3 runs (66 to 72 atoms): 16 to 858 s each on 16 vCPUs (AMD EPYC, Intel Xeon).", "r²SCAN+rVV10 single point on a slab in our DFT code, with a search for lower electronic states, 2 runs (66 to 72 atoms): 117 to 495 s each on 16 vCPUs (AMD EPYC, Intel Xeon).", "optB88-vdW single point on a slab in our DFT code, with a search for lower electronic states, 2 runs (66 to 72 atoms): 36 to 225 s each on 16 vCPUs (AMD EPYC, Intel Xeon).", "RPBE single point on a slab in our DFT code, with a search for lower electronic states, 2 runs (66 to 72 atoms): 34 to 87 s each on 16 vCPUs (AMD EPYC, Intel Xeon).", "searches for saddles and their ends with a learned potential, and not DFT (72 atoms): 18 s on one shared H100.", "rev-vdW-DF2 force constants of an adsorbate by finite differences in our DFT code (72 atoms): 659 s on 16 vCPUs (AMD EPYC)."]}